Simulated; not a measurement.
{"formula": "ScSAt", "space_group": "Pmmn", "property": "refractive index and optical absorption", "method": {"name": "r²SCAN with spin–orbit coupling, by independent particles, with the shift that would give HSE06's gap without the coupling, and without excitons, local fields or phonons", "program": "dft", "known_error": "In our tests it missed 15 measured gaps of compounds of Tl, Pb or Bi by 0.4 eV on average, mostly too low, and eight refractive indices were 4% too high."}, "notes": ["Each transition is smeared by 0.1 eV, which limits how well an onset is placed.", "Local fields would lower the index and the absorption most for light polarised perpendicular to its layers. In our tests on four layered semiconductors, that index less the one within the layers was 0.2 to 0.6 too high, so a large birefringence may be half the real one, and a small one many times too small or of the wrong sign.", "The remaining notes are on the crystal's structure and ground state.", "Nearly all the compounds of At from which the hull is built are copies of like elements' compounds, so a missing competing phase is likelier than usual.", "Spin–orbit coupling, left out unless a result names it, is strong in At. In our r²SCAN tests it raised four astatides' formation energies by 0.2 eV per At atom, lowered KAtF₄'s by as much, and narrowed the astatides' gaps by up to 0.9 eV.", "The gap in r²SCAN+rVV10 is typically 20 to 30% too narrow, by our tests.", "With spin–orbit coupling a gap in r²SCAN+rVV10 is usually too narrow, so it needn't be nearer the real one than the gap without."], "caution": "Some of these results are doubtful; see the notes after them.", "structure": {"origin_choice": 2, "cell": {"a": 3.958, "b": 5.063, "c": 9.21}, "sites": [["Sc", "2a", 0.25, 0.25, 0.1072], ["S", "2b", 0.25, 0.75, 0.073], ["At", "2b", 0.25, 0.75, 0.6519]], "relaxed_in": "r²SCAN+rVV10", "starting_structure": "a guess, made by putting other elements into another crystal's structure, with its cell estimated from like compounds, by learned potentials and a fit to DFT's volumes"}, "values": {"refractive_index_at_long_wavelengths": 2.55, "electronic_permittivity": 6.49, "refractive_index_at_589_nm": 3.01, "refractive_index_at_589_nm_by_polarisation": {"along a": 3.38, "along b": 2.75, "along c": 2.87}, "birefringence_at_long_wavelengths": 0.282, "birefringence_at_589_nm": 0.628, "abbe_number": null, "onset_of_direct_absorption_at_1_per_μm_eV": 2.0, "onset_above_band_gap_eV": 0.33, "onset_of_direct_absorption_at_10_per_μm_eV": 2.45, "direct_absorption_at_589_nm_per_μm": 1.5, "efficiency_of_an_ideal_solar_cell_0.5_μm_thick_by_direct_absorption_percent": 20.2}, "ground_state": {"method": "r²SCAN+rVV10", "program": "dft", "energy_above_hull_meV_per_atom": 0, "magnetic_order": "none"}, "notes_on_the_results": {"notes": ["Every transition is moved up by 0.66 eV, which without the coupling would make the least direct gap 2.23 eV, as in HSE06. The coupling narrows r²SCAN's least direct gap by 0.47 eV, to 1.11 eV, which the shift makes 1.77 eV. It narrows r²SCAN's band gap by 0.47 eV, and the same change turns the 2.13 eV in HSE06 into 1.66 eV.", "Some polarisation reaches 1 per μm at 1.83 eV, and at 2.23 eV all of them do, a spread of 0.40 eV. By axis, it is first reached at 1.99 eV along a, 1.83 eV along b and 2.23 eV along c.", "Up to 9 eV, the mean ε₂, smoothed by 0.1 eV, has peaks of 6.2 at 2.8 eV, 6.1 at 3.8 eV, 6.4 at 5.2 eV and 5.6 at 7.7 eV.", "Light of 589 nm lies above the direct gap, so the index there is the real part of a complex one, which we haven't tested and which can change fast with the wavelength. The mean index rises by 0.5145 from 656 to 486 nm, for an Abbe number of 3.9, which doesn't count, since the crystal absorbs at or near those wavelengths.", "Sunlight (AM1.5G) offers 23.6 mA/cm² above the band gap of 1.66 eV, of which a film 500 nm thick on a mirror, with no reflection at its front, absorbs 16.2 by direct transitions. With only the radiative loss of a perfect absorber with that gap, a film's efficiency would be 20.2%.", "Without the coupling, by the same functional and shift, absorption would reach 1 per μm at 2.47 eV, which is 0.34 eV above its band gap of 2.13 eV; the spread between polarisations would be 0.54 eV; the index at 589 nm would be 2.76; a film's efficiency would be 12.1%."]}, "run_times": {"this_property": ["r²SCAN single point, 2 runs (6 atoms): 11 s (60 k-points) and 18 s (210 k-points) on 4 vCPUs (Intel Xeon).", "r²SCAN single point with band energies, 2 runs (6 atoms, 60 k-points): 14 s (bands at 35 k-points) and 27 s (bands at 85 k-points) on 4 vCPUs (Intel Xeon).", "HSE06 single point with band energies (6 atoms, 64 k-points, bands at 2 k-points): 32 s on 16 vCPUs (Intel Xeon).", "r²SCAN+SOC single point with band energies (6 atoms, 60 k-points, with a search for the band edges over many further k-points): 90 s on 16 vCPUs (Intel Xeon).", "r²SCAN+SOC single point with independent-particle optics (6 atoms, 108 k-points, 6,912-point k-mesh for the optics, 86 empty bands): 28 min on 32 vCPUs (Intel Xeon).", "r²SCAN single point with independent-particle optics (6 atoms, 108 k-points, 6,912-point k-mesh for the optics, 43 empty bands): 4.9 min on 16 vCPUs (Intel Xeon).", "r²SCAN single point with independent-particle optics (6 atoms, 80 k-points, 43 empty bands, k·p interpolation between the k-points): 3.8 min on 4 vCPUs (Intel Xeon).", "Together these used 17 vCPU-hours."]}}